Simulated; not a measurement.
{"formula": "Ba6Se5", "space_group": "C2/m", "property": "band gap", "method": {"name": "HSE06, without phonons or spin–orbit coupling", "program": "dft", "known_error": "In our tests HSE06 left no gap in two magnets that are measured to have one of about 1 eV or more."}, "notes": ["The calculation keeps the crystal's symmetry, so it could miss a gap that needs orbitals or charges to order, or atoms to pair."], "caution": "Some of these results are doubtful; see the notes after them.", "structure": {"cell": {"a": 8.062, "b": 13.956, "c": 8.06, "beta": 109.45}, "sites": [["Ba", "4i", 0.2443, 0, 0.7546], ["Ba", "8j", 0.245, 0.1703, 0.2463], ["Se", "2a", 0, 0, 0], ["Se", "4g", 0, 0.3341, 0], ["Se", "4h", 0, 0.1668, 0.5]], "relaxed_in": "r²SCAN+rVV10", "starting_structure": "a calculated one from the Alexandria database"}, "values": {"band_gap_eV": 0.0}, "ground_state": {"method": "r²SCAN+rVV10", "program": "dft", "energy_above_hull_meV_per_atom": 34, "band_gap_eV": 0.0, "magnetic_order": "ferromagnetic", "kind_of_order_is_decided_in_this_method": false}, "notes_on_the_results": {"notes": ["It isn't counted as a half-metal in HSE06: the majority spin has a gap of 0.06 eV, but the Fermi level lies at or beyond its upper edge.", "HSE06's run for the gap ends with other moments than the ground state's: the net moment per formula unit goes from 0.84 to 0.17 μB.", "The remaining notes are on the crystal's structure and ground state.", "The magnetic order is undecided, since no order with opposed spins was tried. DFT often gives a metal weak moments that the real one lacks, so this one's may not be real."]}, "run_times": {"this_property": ["HSE06 single point with band energies (11 atoms, 36 k-points, bands at 7 k-points, spin-polarised): 4.9 min on 32 vCPUs (AMD EPYC)."]}}